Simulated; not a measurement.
{"formula": "In3Ga12Sn", "space_group": "P4/mmm", "property": "relaxed structure and formation energy", "method": {"name": "r²SCAN", "program": "dft", "known_error": "On alloys and other crystals with few anions or none in our tests, it missed measured formation enthalpies by 0.05 eV per atom and volumes by 1.5% on average. Its competing phases and elements may have used any of our builds. Put on one zero, their energies agreed within 0.13 meV per atom in nine of ten, but about one magnetic run in fifty ended in another state."}, "notes": ["DFT took every step of the relaxation. No distortion of lower symmetry was looked for, except any that an order of spins or orbitals brings, so the crystal may be unstable against one.", "The values with spin–orbit coupling rest on a further run, with no atom moved. All the others leave it out.", "The hull is built from a list of measured and predicted phases of these elements, in the same method. Most of those were relaxed by a learned potential and then loosely by DFT, which in a few left the potential's cell as it was.", "The states at the Fermi level are averaged over about 0.1 eV.", "A label such as In1 counts that element's sites, in the structure's order.", "The formation energy is relative to tetragonal In, α-Ga and grey Sn.", "Our list of phases has no other structure of this formula, so none was compared.", "r²SCAN puts grey tin, the reference for Sn, about 0.1 eV per atom too far below white tin, the metal (against the real difference in Mehl et al., arXiv:2010.07168). So a metal's formation energy can be about 0.1 eV too high for each Sn atom, as our fit to measured intermetallics also finds, with a wide scatter. That changes its energy above the hull only where elemental Sn is a competing phase."], "caution": "Some of these results are doubtful; see the notes after them.", "structure": {"cell": {"a": 4.034, "c": 20.125}, "sites": [["In", "1a", 0, 0, 0], ["In", "2g", 0, 0, 0.235], ["Ga", "1c", 0.5, 0.5, 0], ["Ga", "1d", 0.5, 0.5, 0.5], ["Ga", "2h", 0.5, 0.5, 0.2786], ["Ga", "4i", 0, 0.5, 0.1194], ["Ga", "4i", 0, 0.5, 0.3766], ["Sn", "1b", 0, 0, 0.5]], "relaxed_in": "r²SCAN", "before_relaxation": {"source": "a calculated one from the Alexandria database", "space_group": "P4/mmm", "cell": {"a": 4.23, "c": 18.673}, "sites": [["In", "1a", 0, 0, 0], ["In", "2g", 0, 0, 0.2481], ["Ga", "1c", 0.5, 0.5, 0], ["Ga", "1d", 0.5, 0.5, 0.5], ["Ga", "2h", 0.5, 0.5, 0.2472], ["Ga", "4i", 0, 0.5, 0.1235], ["Ga", "4i", 0, 0.5, 0.3735], ["Sn", "1b", 0, 0, 0.5]]}}, "values": {"formation_energy_eV_per_atom": 0.149, "energy_above_hull_meV_per_atom": 149, "cohesive_energy_eV_per_atom": 2.63, "band_gap_eV": 0.0, "states_at_fermi_level_per_eV_per_atom": 0.4, "unenhanced_sommerfeld_coefficient_mJ_per_K2_per_mol_of_atoms": 0.94, "density_g_per_cm3": 6.59, "volume_Å3_per_atom": 20.47, "magnetic_order": "none", "formation_energy_with_spin_orbit_eV_per_atom": 0.15, "band_gap_with_spin_orbit_eV": 0.0, "states_at_fermi_level_with_spin_orbit_per_eV_per_atom": 0.4, "dimensions_of_bonding": 3, "is_polar": false, "nearest_neighbours_Å": {"Ga–Ga": 2.82, "Ga–Sn": 2.85, "In–Ga": 2.85}, "neighbours": {"In1": "12 Ga (4 at 2.85 and 8 at 3.14 Å) [cuboctahedron]", "In2": "12 Ga (4 at 2.98, 4 at 3.08 and 4 at 3.49 Å) [distorted cuboctahedron]", "Ga1": "4 In at 2.85 Å and 8 Ga at 3.14 Å [cuboctahedron]", "Ga2": "4 Sn at 2.85 Å and 8 Ga at 3.20 Å [distorted cuboctahedron]", "Ga3": "4 Ga at 2.82 Å and 4 In at 2.98 Å", "Ga4": "6 Ga (4 at 2.85 and 2 at 3.14 Å) and 4 In (2 at 3.08 and 2 at 3.14 Å)", "Ga5": "8 Ga (2 at 2.82, 4 at 2.85 and 2 at 3.20 Å), 2 Sn at 3.20 Å and 2 In at 3.49 Å [distorted cuboctahedron]", "Sn": "12 Ga (4 at 2.85 and 8 at 3.20 Å) [distorted cuboctahedron]"}, "lowest_mixture_of_other_formulas": [{"formula": "Ga", "share_of_atoms": 0.75}, {"formula": "In", "share_of_atoms": 0.188}, {"formula": "Sn", "share_of_atoms": 0.062}], "energy_above_that_mixture_meV_per_atom": 149, "lower_form_from_a_second_start": {"space_group": "P4/mmm", "cell": {"a": 4.008, "c": 20.421}, "sites": [["In", "1a", 0, 0, 0], ["In", "2g", 0, 0, 0.2617], ["Ga", "1c", 0.5, 0.5, 0], ["Ga", "1d", 0.5, 0.5, 0.5], ["Ga", "2h", 0.5, 0.5, 0.2166], ["Ga", "4i", 0, 0.5, 0.1189], ["Ga", "4i", 0, 0.5, 0.3769], ["Sn", "1b", 0, 0, 0.5]]}}, "notes_on_the_results": {"notes": ["The crystal's relaxation moved far from the starting structure.", "Started from a learned potential's guess instead, DFT relaxes the crystal into another form, with space group P4/mmm and 20.50 Å³ per atom, which is 3 meV per atom lower.", "Neighbours in that form: In1 has 12 Ga (4 at 2.83 and 8 at 3.15 Å) [cuboctahedron]. In2 has 12 Ga (4 at 2.98, 4 at 3.09 and 4 at 3.54 Å). Ga1 has 4 In at 2.83 Å and 8 Ga at 3.15 Å [cuboctahedron]. Ga2 has 4 Sn at 2.83 Å and 8 Ga at 3.21 Å [distorted cuboctahedron]. Ga3 has 4 Ga at 2.83 Å and 4 In at 2.98 Å. Ga4 has 8 Ga (6 at 2.83 and 2 at 3.15 Å) and 4 In (2 at 3.15 and 2 at 3.54 Å). Ga5 has 6 Ga (4 at 2.83 and 2 at 3.21 Å), 2 In at 3.09 Å and 2 Sn at 3.21 Å. Sn has 12 Ga (4 at 2.83 and 8 at 3.21 Å) [distorted cuboctahedron].", "The other values and the later notes are of the crystal, and not of that form.", "No moments survive from a start with parallel spins."]}, "run_times": {"relaxation_and_ground_state": ["The learned potential PET-MAD, first guess at the structure, which DFT may not use (16 atoms): 13 s on 4 vCPUs (AMD EPYC).", "r²SCAN single point, 6 runs (16 atoms): from 11 s (98 k-points, light settings) to 29 s (98 k-points, spin-polarised, light settings) on 4 vCPUs (Intel Xeon), summing to 2.1 min.", "r²SCAN relaxation, 4 runs (16 atoms): from 19 s (128 k-points, 6 steps) to 97 s (676 k-points, 11 steps) on 16 vCPUs (Intel Xeon), summing to 2.9 min.", "r²SCAN relaxation, 2 runs (16 atoms, 50 k-points): 35 s (4 steps) and 91 s (15 steps) on 4 vCPUs (Intel Xeon).", "r²SCAN single point with band energies (16 atoms, 128 k-points, bands at 96 k-points): 18 s on 16 vCPUs (Intel Xeon).", "r²SCAN single point with density of states (16 atoms, 50 k-points, 400-point k-mesh for the density of states): 12 s on 16 vCPUs (Intel Xeon).", "r²SCAN+SOC single point with density of states (16 atoms, 50 k-points, 400-point k-mesh for the density of states): 44 s on 16 vCPUs (Intel Xeon).", "Together these used 84 vCPU-minutes."]}}